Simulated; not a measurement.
{"formula": "La4ZrZn5", "space_group": "P4/mmm", "property": "electric field gradients and quadrupole couplings", "method": {"name": "r²SCAN", "program": "dft", "known_error": "In our tests on 74 crystals, none a known magnet or with a U, 83 quadrupole couplings lay typically 10% from the measured ones, but small ones can be far off, and in four salts with nearly degenerate d orbitals Fe's Mössbauer splittings were mostly 1.6 to 3 times too large."}, "notes": ["The gradients are for atoms at rest. Vzz is the tensor's principal value of largest size. A coupling is the size of eQVzz/h, for the isotope's tabulated quadrupole moment Q (Stone, IAEA, INDC(NDS)-0833, 2021). A site's number counts its element's sites in the structure's order.", "The gradients are those of the magnetic state, whose order, uneven filling of the orbitals or slight distortion can give a site a gradient or an asymmetry that the structure's symmetry forbids. Where it makes a site's atoms differ, the largest is given. An NQR line leaves out the hyperfine field of that order, which would split it."], "caution": "Some of these results are doubtful; see the notes after them.", "values": {"sites": {"La1": {"Vzz_1e21_V_per_m2": -6.15, "asymmetry": 0.0, "Vzz_axis": "along c (towards a neighbouring Zr)", "isotope": "139La", "quadrupole_coupling_size_MHz": 30.7, "highest_NQR_line_MHz": 6.57}, "La2": {"Vzz_1e21_V_per_m2": -4.53, "asymmetry": 0.0, "Vzz_axis": "along c", "isotope": "139La", "quadrupole_coupling_size_MHz": 22.6, "highest_NQR_line_MHz": 4.83}, "Zr": {"Vzz_1e21_V_per_m2": 7.08, "asymmetry": 0.0, "isotope": "91Zr", "quadrupole_coupling_size_MHz": 30.1, "highest_NQR_line_MHz": 9.04}, "Zn1": {"Vzz_1e21_V_per_m2": -0.6, "asymmetry": 0.0, "isotope": "67Zn", "quadrupole_coupling_size_MHz": 1.78, "highest_NQR_line_MHz": 0.534}, "Zn2": {"Vzz_1e21_V_per_m2": null}, "Zn3": {"Vzz_1e21_V_per_m2": -0.41, "asymmetry": 0.0, "isotope": "67Zn", "quadrupole_coupling_size_MHz": 1.2, "highest_NQR_line_MHz": 0.361}}}, "structure": {"cell": {"a": 3.646, "c": 18.49}, "sites": [["La", "2g", 0, 0, 0.1849], ["La", "2g", 0, 0, 0.395], ["Zr", "1a", 0, 0, 0], ["Zn", "1d", 0.5, 0.5, 0.5], ["Zn", "2h", 0.5, 0.5, 0.0748], ["Zn", "2h", 0.5, 0.5, 0.2914]], "relaxed_in": "r²SCAN", "starting_structure": "a calculated one from the Alexandria database"}, "ground_state": {"method": "r²SCAN", "program": "dft", "energy_above_hull_meV_per_atom": 39, "magnetic_order": "antiferromagnetic"}, "notes_on_the_results": {"notes": ["In 10²¹ V/m², Vzz comes out as −0.41 (asymmetry 0.00) at Zn2. That isn't given as a value, since it changes much with the k-points.", "At Zr, Zn1 and Zn3, a coarser mesh of k-points may change the gradient by up to a quarter, or by 0.04 × 10²¹ V/m² where it is small.", "The remaining notes are on the crystal's structure and ground state.", "DFT often gives a metal weak moments that the real one lacks, so this one's may not be real."]}, "run_times": {"this_property": ["r²SCAN single point with electric field gradients, 2 runs (20 atoms, spin-polarised): 51 s (196 k-points) and 94 s (392 k-points) on 16 vCPUs (AMD EPYC)."]}}